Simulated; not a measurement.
{"formula": "C4H6N8S2", "space_group": "P2_1/c", "property": "point defect", "of": {"defect": "O on N's site", "site": ["N", "4e", 0.0691, 0.7152, 0.494]}, "method": {"name": "r²SCAN+rVV10 supercell at one k-point, searched from several starting structures in PBEsol, corrected for its size, and set against HSE06's band edges", "program": "VASP 6.6.1, with our DFT code for the band edges and the permittivity, and pydefect 0.10.1 for the correction"}, "notes": ["The remaining notes are on the crystal's structure and ground state.", "In a crystal of molecules, the gap in r²SCAN+rVV10 was typically 35 to 45% narrower than by G₀W₀ in our tests."], "caution": "Some of these results are doubtful; see the notes after them.", "structure": {"cell": {"a": 6.236, "b": 8.211, "c": 17.214, "beta": 99.94}, "sites": [["C", "4e", 0.07, 0.1833, 0.3277], ["C", "4e", 0.1444, 0.2085, 0.0291], ["C", "4e", 0.3225, 0.6194, 0.1656], ["C", "4e", 0.3964, 0.066, 0.1387], ["H", "4e", 0.2846, 0.6222, 0.1014], ["H", "4e", 0.3669, 0.0138, 0.1939], ["H", "4e", 0.3371, 0.4939, 0.1867], ["H", "4e", 0.4703, 0.5238, 0.6048], ["H", "4e", 0.4708, 0.6869, 0.1872], ["H", "4e", 0.4957, 0.671, 0.3499], ["N", "4e", 0.0027, 0.5654, 0.3876], ["N", "4e", 0.0097, 0.1541, 0.7306], ["N", "4e", 0.0691, 0.7152, 0.494], ["N", "4e", 0.146, 0.699, 0.1955], ["N", "4e", 0.1536, 0.6257, 0.4405], ["N", "4e", 0.1696, 0.225, 0.7815], ["N", "4e", 0.1806, 0.6995, 0.7569], ["N", "4e", 0.188, 0.117, 0.0947], ["S", "4e", 0.1821, 0.0514, 0.4037], ["S", "4e", 0.3509, 0.2102, 0.4842]], "relaxed_in": "r²SCAN+rVV10", "starting_structure": "a measured one from the Crystallography Open Database"}, "values": {"host_band_gap_eV": 4.56, "stable_charges": [1, 0, -1], "transition_levels": [{"charges": "+1/0", "above_valence_band_eV": 0.81, "below_conduction_band_eV": 3.75}, {"charges": "0/-1", "above_valence_band_eV": 2.94, "below_conduction_band_eV": 1.62}], "formation_energy_with_fermi_level_at_valence_band_top_eV": {"+1": -0.58, "0": 0.23, "-1": 3.16}, "formation_energy_with_fermi_level_in_mid_gap_eV": 0.23, "growth_for_these_energies": {"chemical_potentials_from_elements_at_0_K_eV": {"O": -2.3, "N": 0.0}, "in_equilibrium_with": ["the phases into which the crystal would decompose, in its place", "elemental C", "elemental S", "solid C₃H₆N₆", "solid (NH₄)₂SO₄ from the Materials Project"]}, "unpaired_electrons": {"+1": 0, "0": 1, "-1": 0}, "capture_of_a_carrier": {"charge_before": -1, "captures": "hole", "zero_phonon_line_eV": 2.94, "relaxation_energy_eV": 0.96, "mean_phonon_energy_meV": 59, "huang_rhys_factor": null, "classical_barrier_to_nonradiative_capture_eV": 1.03, "emission_peak_if_radiative_eV": 1.98, "emission_width_at_300_K_eV": 0.62}}, "ground_state": {"method": "r²SCAN+rVV10", "program": "our DFT code", "energy_above_hull_meV_per_atom": 337, "magnetic_order": "none"}, "notes_on_the_results": {"notes": ["Charges from +1 to −1 were calculated, in a supercell of 160 atoms whose images lie 10.3 Å apart. There, at one mean-value k-point, away from Γ, VASP relaxed 14 defect structures with PBEsol, and then, with r²SCAN+rVV10, the best at each charge that the defect held. A relaxation stops, often at its first step in the second functional, once it is predicted to gain under 4 meV more in the first or 8 meV in the second, and that gain is counted. One that runs out of steps may have up to 50 meV left. The size correction (after Kumagai and Oba) uses a static permittivity of 3.2 to 4.1 by axis. Of three sites it is on the one that is lowest at a charge of +1, by 0.84 and 0.85 eV in PBEsol. Its other charges were started only there, and on another site its levels may differ. Of the eight sites that N has, only three were calculated.", "Aligned by the mean electrostatic potential, HSE06's valence-band top lies 0.47 eV below r²SCAN+rVV10's, and its conduction-band bottom 0.47 eV above r²SCAN+rVV10's, whose gap is 3.62 eV with the supercell's settings. Unless it is said below, a deep level stays put while those edges move, so its depth changes by that edge's shift.", "At a charge of +1, it has 1 C at 1.16 Å, where N had 1 C at 1.32 Å and 1 N at 1.35 Å (of which 1 N is now 2.76 Å away), and lies 0.5 Å off the site, and 2 N atoms have moved 1.2 to 1.3 Å off their sites. At a charge of 0, with one unpaired electron and 82% of the atoms' spin on two S, it has 1 C at 1.19 Å, where N had 1 C at 1.32 Å and 1 N at 1.35 Å (of which 1 N is now 2.76 Å away), and lies 0.4 Å off the site, and 2 N atoms have moved 1.1 to 1.2 Å off their sites. At a charge of −1, it has 1 C at 1.24 Å, where N had 1 C at 1.32 Å and 1 N at 1.35 Å (of which 1 N is now 2.73 Å away), and lies 0.7 Å off the site, and 3 N atoms have moved 0.7 to 0.9 Å off their sites.", "By these energies the crystal can't form from H₂ and N₂ at 1000 K and 1 bar (−0.71 eV for H and −1.03 eV for N), so, of the growths that its competing phases allow, the one that needs the least of those gases is taken, whether or not it is the best. These energies put the crystal 329 meV per atom above its competing phases of other formulas, so it is taken as level with them, which narrows the chemical potentials' range or fixes them.", "At a charge of −1 the defect can capture a hole from the valence-band top, which frees 2.94 eV. The atoms then move, by 8.0 amu^½ Å in mass-weighted distance, and give 0.96 eV to phonons, so the emission peaks at 1.98 eV. Of that relaxation, 0.11 eV is the correction for the cell's size, mostly for the ions' polarisation beyond it. The motion and its forces are only those within the cell. By the forces that set off that motion, the phonons' mean energy is 59 meV, and so the Huang–Rhys factor is 16. That makes the band 0.56 eV wide at half its height in the cold, and 0.62 eV at 300 K. The two states' parabolas cross 1.0 eV up, which is the classical barrier to capture without light. Any error in HSE06's gap passes into these energies. Stiff modes rule the phonons' mean energy, and far softer ones the atoms' motion, so that Huang–Rhys factor can't be trusted. The hole is taken from its band's edge, though by this method it first traps itself in this crystal, by 0.33 eV, which would lower the zero-phonon line by as much. In our tests in GaN, this method's emission peaks were 0.15 to 0.9 eV too low.", "With the Fermi level less than 0.58 eV above the valence-band top, or less than 1.40 eV below the conduction-band bottom, its energy is below zero, so it would form until it had pushed the Fermi level back. No growth is in equilibrium with so unstable a crystal. Its own atoms' chemical potentials are on average 0.33 eV higher than those that are used, and one element's may be many times that, which would shift the formation energies, but not the levels.", "Only the nearest neighbours are listed, so longer bonds may be left out. HSE06 often makes so wide a gap too narrow, by a few tenths of an eV or, in the widest, by over 2 eV, so levels may lie further from one edge or both than is given, and one just inside the true gap may be missed. The edges' error also passes into the formation energies of charged states, and of those with a shallow or localised carrier.", "The remaining notes are on the crystal's structure and ground state.", "Its volume ends 7% smaller and its cell's c ends 7% shorter than in the measured structure from which it began. The calculation leaves out thermal and zero-point expansion."], "on_the_method": {"known_error": "Twenty donors' levels were 0.15 eV from measured ones on average, but the seven deeper than 0.1 eV were 0.4 off and the worst 1.4; formation energies were 0.5 eV off for Schottky and Frenkel pairs, nearly all in halides, and a like calculation of neutral oxygen vacancies was 0.8 eV off."}}, "run_times": {"this_property": ["Our DFT code, r²SCAN single point, 2 runs (80 atoms): 14 s (12 k-points) and 18 s (48 k-points) on 16 vCPUs (Intel Xeon).", "Our DFT code, r²SCAN single point with band energies, 3 runs (80 atoms): from 14 s (12 k-points, bands at 13 k-points) to 39 s (12 k-points, bands at 57 k-points) on 16 vCPUs (Intel Xeon), summing to 77 s.", "Our DFT code, HSE06 single point with band energies (80 atoms, 9 k-points, bands at 1 k-point): 3.0 min on 32 vCPUs (Intel Xeon).", "Our DFT code, r²SCAN DFPT Γ-point phonons, permittivity and Born charges with their ground state (80 atoms, 12 k-points, further k-points of its own for the field's response): 11 min on 16 vCPUs (Intel Xeon).", "pydefect, finite-size charge corrections, 16 runs: 2 to 4 s each on 4 vCPUs, summing to 44 s.", "Its runs, timed or not, include those on the perfect crystal, and any on an element, but not those behind its hull of competing phases."]}}